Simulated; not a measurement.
{"material": "amorphous Hf₀.₉Ca₀.₁O₁.₁₆N₀.₅ on 4H-SiC", "family": "amorphous insulators on GaN and silicon carbide", "design": {"channel": "4H-SiC", "host": "Hf", "guest": "Ca", "share": 0.1, "nitrogen": 0.3}, "what": "one periodic stack of amorphous Hf₀.₉Ca₀.₁O₁.₁₆N₀.₅ and 4H-SiC(0001), with two interfaces", "formula": "Ca4Hf34C120H24N22O51Si120", "method": "Quenched from the melt with the learned potential PET-MAD, and partly relaxed in r²SCAN with the channel's inner planes held. The barriers use this stack's line-up, HSE06 edges for the channel, and dielectric-dependent PBE0 edges for the vibrating glass. The channel is two mirrored halves, whose backs are capped with hydrogen and face each other across a gap.", "check_against_measurements": {"summary": "Barriers for holes were compared with 18 photoemission values from three groups, mostly of simple oxides on GaN. A change of insulator within one group's values was 0.63 eV off, against 1.03 eV for predicting no change, but among the metal oxides alone it was hardly better than predicting no change. Barriers for electrons failed the same check (1.6 eV off, no better than no change), and oxynitrides, the interface's own dipole and the other properties are unchecked.", "properties": {"barrier for holes": {"bar": "missed, with an error in a change of 0.63 eV, where 0.5 was allowed and predicting no change gives 1.03", "least_change_taken_as_resolved": "0.65 eV"}}, "failed": {"barrier for electrons": "an error in a change of 1.63 eV, against a bar of 0.50 and 1.60 for predicting no change"}}, "known_limit": "Against 12 measured cases on GaN and SiC, ten of this method's conduction edges were within about 0.8 eV, as often high as low. MgO's was about 3 eV too low, and that of an oxide of Al and Ti 1.5 eV too high. So a change in the barrier for electrons between insulators was no better than predicting none.", "caveats": ["By our own rule, a cell is partly crystallised if its cations' strongest Bragg peak is over half a perfect crystal's. Glassy ones have 0.15 to 0.4 of it, and some lie between.", "The hybrid's gaps of these glasses can miss those of real films by about 2 eV either way. Silica's is 9.9 eV against a measured 8.9 (Afanas'ev and Stesmans, 2000), and MgO's barriers on GaN are 2.3 eV for holes and 0.1 for electrons, against a measured 1.2 and 2.8 (Supardan and colleagues, 2019)."], "against_photoemission": "This very pair wasn't compared. In the check's HfO₂ on 4H-SiC, the insulator's conduction edge over the channel's valence edge is 0.23 eV above one group's measured value, and the barrier for holes is 0.57 eV above one group's measured value. Nitrogen moves the valence edge, and this design may miss by another amount.", "quench_ps": 13.8, "partly_crystallised": false, "strongest_bragg_peak_of_the_cations": 0.366, "barriers_ev": {"electrons": -0.581, "holes": 1.682}, "r2scan_gap_at_one_k_point_ev": 1.843, "largest_force_left_ev_angstrom": 0.038, "structure_from_learned_potential": {"lattice_angstrom": [[9.228, 5.328, 0.0], [-9.228, 5.328, 0.0], [0.0, 0.0, 44.108]], "sites_fractional": [["Si", 0.995, 0.4978, 0.6214], ["Si", 0.1578, 0.8272, 0.6236], ["Si", 0.9949, 0.996, 0.6212], ["Si", 0.1674, 0.3401, 0.621], ["Si", 0.3314, 0.6704, 0.6212], ["Si", 0.3274, 0.1676, 0.6242], ["Si", 0.4972, 0.5055, 0.623], ["Si", 0.6652, 0.8359, 0.6203], ["Si", 0.5005, 0.0046, 0.623], ["Si", 0.6637, 0.3365, 0.6206], ["Si", 0.8273, 0.6659, 0.6232], ["Si", 0.8371, 0.1676, 0.6203], ["C", 0.1624, 0.6653, 0.6072], ["C", 0.3296, 0.0001, 0.6097], ["C", 0.1627, 0.1675, 0.6086], ["C", 0.3324, 0.5039, 0.6068], ["C", 0.4984, 0.8376, 0.6071], ["C", 0.4948, 0.3336, 0.6083], ["C", 0.6647, 0.6681, 0.6072], ["C", 0.833, 0.0009, 0.6063], ["C", 0.6675, 0.1693, 0.6077], ["C", 0.8303, 0.5018, 0.6073], ["C", 0.9952, 0.8309, 0.6076], ["C", 0.9995, 0.3346, 0.6065], ["Si", 0.1659, 0.6666, 0.5646], ["Si", 0.3326, 0.9999, 0.5656], ["Si", 0.1663, 0.1667, 0.5649], ["Si", 0.3334, 0.5009, 0.5643], ["Si", 0.4994, 0.8341, 0.5644], ["Si", 0.4987, 0.3332, 0.565], ["Si", 0.6664, 0.6665, 0.5646], ["Si", 0.8335, 0.0, 0.5639], ["Si", 0.6665, 0.1668, 0.5645], ["Si", 0.8329, 0.5008, 0.5644], ["Si", 0.9989, 0.8324, 0.5647], ["Si", 0.0002, 0.3338, 0.564], ["C", 0.1667, 0.5, 0.5501], ["C", 0.3333, 0.8333, 0.5501], ["C", 0.1667, 1.0, 0.5501], ["C", 0.3333, 0.3333, 0.5501], ["C", 0.5, 0.6667, 0.5501], ["C", 0.5, 0.1667, 0.5501], ["C", 0.6667, 0.5, 0.5501], ["C", 0.8333, 0.8333, 0.5501], ["C", 0.6667, 1.0, 0.5501], ["C", 0.8333, 0.3333, 0.5501], ["C", 0.0, 0.6667, 0.5501], ["C", 0.0, 0.1667, 0.5501], ["Si", 0.1667, 0.5, 0.5071], ["Si", 0.3333, 0.8333, 0.5071], ["Si", 0.1667, 1.0, 0.5071], ["Si", 0.3333, 0.3333, 0.5071], ["Si", 0.5, 0.6667, 0.5071], ["Si", 0.5, 0.1667, 0.5071], ["Si", 0.6667, 0.5, 0.5071], ["Si", 0.8333, 0.8333, 0.5071], ["Si", 0.6667, 1.0, 0.5071], ["Si", 0.8333, 0.3333, 0.5071], ["Si", 0.0, 0.6667, 0.5071], ["Si", 0.0, 0.1667, 0.5071], ["C", 0.1667, 0.6667, 0.4928], ["C", 0.3333, 0.0, 0.4928], ["C", 0.1667, 0.1667, 0.4928], ["C", 0.3333, 0.5, 0.4928], ["C", 0.5, 0.8333, 0.4928], ["C", 0.5, 0.3333, 0.4928], ["C", 0.6667, 0.6667, 0.4928], ["C", 0.8333, 0.0, 0.4928], ["C", 0.6667, 0.1667, 0.4928], ["C", 0.8333, 0.5, 0.4928], ["C", 0.0, 0.8333, 0.4928], ["C", 0.0, 0.3333, 0.4928], ["Si", 0.1667, 0.6667, 0.45], ["Si", 0.3333, 0.0, 0.45], ["Si", 0.1667, 0.1667, 0.45], ["Si", 0.3333, 0.5, 0.45], ["Si", 0.5, 0.8333, 0.45], ["Si", 0.5, 0.3333, 0.45], ["Si", 0.6667, 0.6667, 0.45], ["Si", 0.8333, 0.0, 0.45], ["Si", 0.6667, 0.1667, 0.45], ["Si", 0.8333, 0.5, 0.45], ["Si", 0.0, 0.8333, 0.45], ["Si", 0.0, 0.3333, 0.45], ["C", 1.0, 0.5, 0.4359], ["C", 0.1667, 0.8333, 0.4359], ["C", 0.0, 0.0, 0.4359], ["C", 0.1667, 0.3333, 0.4359], ["C", 0.3333, 0.6667, 0.4359], ["C", 0.3333, 0.1667, 0.4359], ["C", 0.5, 0.5, 0.4359], ["C", 0.6667, 0.8333, 0.4359], ["C", 0.5, 1.0, 0.4359], ["C", 0.6667, 0.3333, 0.4359], ["C", 0.8333, 0.6667, 0.4359], ["C", 0.8333, 0.1667, 0.4359], ["Si", 1.0, 0.5, 0.393], ["Si", 0.1667, 0.8333, 0.393], ["Si", 0.0, 0.0, 0.393], ["Si", 0.1667, 0.3333, 0.393], ["Si", 0.3333, 0.6667, 0.393], ["Si", 0.3333, 0.1667, 0.393], ["Si", 0.5, 0.5, 0.393], ["Si", 0.6667, 0.8333, 0.393], ["Si", 0.5, 1.0, 0.393], ["Si", 0.6667, 0.3333, 0.393], ["Si", 0.8333, 0.6667, 0.393], ["Si", 0.8333, 0.1667, 0.393], ["C", 0.1667, 0.6667, 0.3787], ["C", 0.3333, 0.0, 0.3787], ["C", 0.1667, 0.1667, 0.3787], ["C", 0.3333, 0.5, 0.3787], ["C", 0.5, 0.8333, 0.3787], ["C", 0.5, 0.3333, 0.3787], ["C", 0.6667, 0.6667, 0.3787], ["C", 0.8333, 0.0, 0.3787], ["C", 0.6667, 0.1667, 0.3787], ["C", 0.8333, 0.5, 0.3787], ["C", 0.0, 0.8333, 0.3787], ["C", 0.0, 0.3333, 0.3787], ["H", 0.1667, 0.6667, 0.3544], ["H", 0.3333, 0.0, 0.3544], ["H", 0.1667, 0.1667, 0.3544], ["H", 0.3333, 0.5, 0.3544], ["H", 0.5, 0.8333, 0.3544], ["H", 0.5, 0.3333, 0.3544], ["H", 0.6667, 0.6667, 0.3544], ["H", 0.8333, 0.0, 0.3544], ["H", 0.6667, 0.1667, 0.3544], ["H", 0.8333, 0.5, 0.3544], ["H", 0.0, 0.8333, 0.3544], ["H", 0.0, 0.3333, 0.3544], ["Si", 0.0005, 0.499, 0.0014], ["Si", 0.1673, 0.8314, 0.9996], ["Si", 0.0018, 0.9991, 1.0], ["Si", 0.1703, 0.335, 0.9993], ["Si", 0.3371, 0.6665, 0.9987], ["Si", 0.3323, 0.169, 0.9986], ["Si", 0.5022, 0.4999, 0.0018], ["Si", 0.6704, 0.8355, 0.0022], ["Si", 0.4998, 0.0004, 0.9981], ["Si", 0.6687, 0.333, 0.0002], ["Si", 0.8347, 0.6665, 0.0016], ["Si", 0.8388, 0.1685, 0.9995], ["C", 0.1694, 0.6654, 0.014], ["C", 0.3335, 0.0, 0.0133], ["C", 0.1657, 0.1674, 0.014], ["C", 0.3341, 0.5005, 0.0142], ["C", 0.501, 0.8341, 0.0136], ["C", 0.5028, 0.3331, 0.0146], ["C", 0.6685, 0.6681, 0.0154], ["C", 0.8367, 0.0024, 0.0144], ["C", 0.6694, 0.1657, 0.0134], ["C", 0.8342, 0.4991, 0.0147], ["C", 0.0024, 0.8339, 0.0144], ["C", 0.003, 0.3337, 0.0142], ["Si", 0.1677, 0.6666, 0.0569], ["Si", 0.3334, 0.0001, 0.0563], ["Si", 0.1666, 0.1668, 0.0568], ["Si", 0.3328, 0.5, 0.057], ["Si", 0.4995, 0.8334, 0.0568], ["Si", 0.5004, 0.3328, 0.057], ["Si", 0.6669, 0.6669, 0.0577], ["Si", 0.8341, 0.0009, 0.0573], ["Si", 0.6668, 0.1662, 0.0566], ["Si", 0.8332, 0.4996, 0.0574], ["Si", 0.001, 0.834, 0.0571], ["Si", 0.0006, 0.3331, 0.0571], ["C", 0.1667, 0.5, 0.0712], ["C", 0.3333, 0.8333, 0.0712], ["C", 0.1667, 1.0, 0.0712], ["C", 0.3333, 0.3333, 0.0712], ["C", 0.5, 0.6667, 0.0712], ["C", 0.5, 0.1667, 0.0712], ["C", 0.6667, 0.5, 0.0712], ["C", 0.8333, 0.8333, 0.0712], ["C", 0.6667, 1.0, 0.0712], ["C", 0.8333, 0.3333, 0.0712], ["C", 0.0, 0.6667, 0.0712], ["C", 0.0, 0.1667, 0.0712], ["Si", 0.1667, 0.5, 0.1142], ["Si", 0.3333, 0.8333, 0.1142], ["Si", 0.1667, 1.0, 0.1142], ["Si", 0.3333, 0.3333, 0.1142], ["Si", 0.5, 0.6667, 0.1142], ["Si", 0.5, 0.1667, 0.1142], ["Si", 0.6667, 0.5, 0.1142], ["Si", 0.8333, 0.8333, 0.1142], ["Si", 0.6667, 1.0, 0.1142], ["Si", 0.8333, 0.3333, 0.1142], ["Si", 0.0, 0.6667, 0.1142], ["Si", 0.0, 0.1667, 0.1142], ["C", 0.1667, 0.6667, 0.1285], ["C", 0.3333, 0.0, 0.1285], ["C", 0.1667, 0.1667, 0.1285], ["C", 0.3333, 0.5, 0.1285], ["C", 0.5, 0.8333, 0.1285], ["C", 0.5, 0.3333, 0.1285], ["C", 0.6667, 0.6667, 0.1285], ["C", 0.8333, 0.0, 0.1285], ["C", 0.6667, 0.1667, 0.1285], ["C", 0.8333, 0.5, 0.1285], ["C", 0.0, 0.8333, 0.1285], ["C", 0.0, 0.3333, 0.1285], ["Si", 0.1667, 0.6667, 0.1713], ["Si", 0.3333, 0.0, 0.1713], ["Si", 0.1667, 0.1667, 0.1713], ["Si", 0.3333, 0.5, 0.1713], ["Si", 0.5, 0.8333, 0.1713], ["Si", 0.5, 0.3333, 0.1713], ["Si", 0.6667, 0.6667, 0.1713], ["Si", 0.8333, 0.0, 0.1713], ["Si", 0.6667, 0.1667, 0.1713], ["Si", 0.8333, 0.5, 0.1713], ["Si", 0.0, 0.8333, 0.1713], ["Si", 0.0, 0.3333, 0.1713], ["C", 1.0, 0.5, 0.1854], ["C", 0.1667, 0.8333, 0.1854], ["C", 0.0, 0.0, 0.1854], ["C", 0.1667, 0.3333, 0.1854], ["C", 0.3333, 0.6667, 0.1854], ["C", 0.3333, 0.1667, 0.1854], ["C", 0.5, 0.5, 0.1854], ["C", 0.6667, 0.8333, 0.1854], ["C", 0.5, 1.0, 0.1854], ["C", 0.6667, 0.3333, 0.1854], ["C", 0.8333, 0.6667, 0.1854], ["C", 0.8333, 0.1667, 0.1854], ["Si", 1.0, 0.5, 0.2283], ["Si", 0.1667, 0.8333, 0.2283], ["Si", 0.0, 0.0, 0.2283], ["Si", 0.1667, 0.3333, 0.2283], ["Si", 0.3333, 0.6667, 0.2283], ["Si", 0.3333, 0.1667, 0.2283], ["Si", 0.5, 0.5, 0.2283], ["Si", 0.6667, 0.8333, 0.2283], ["Si", 0.5, 1.0, 0.2283], ["Si", 0.6667, 0.3333, 0.2283], ["Si", 0.8333, 0.6667, 0.2283], ["Si", 0.8333, 0.1667, 0.2283], ["C", 0.1667, 0.6667, 0.2426], ["C", 0.3333, 0.0, 0.2426], ["C", 0.1667, 0.1667, 0.2426], ["C", 0.3333, 0.5, 0.2426], ["C", 0.5, 0.8333, 0.2426], ["C", 0.5, 0.3333, 0.2426], ["C", 0.6667, 0.6667, 0.2426], ["C", 0.8333, 0.0, 0.2426], ["C", 0.6667, 0.1667, 0.2426], ["C", 0.8333, 0.5, 0.2426], ["C", 0.0, 0.8333, 0.2426], ["C", 0.0, 0.3333, 0.2426], ["H", 0.1667, 0.6667, 0.2669], ["H", 0.3333, 0.0, 0.2669], ["H", 0.1667, 0.1667, 0.2669], ["H", 0.3333, 0.5, 0.2669], ["H", 0.5, 0.8333, 0.2669], ["H", 0.5, 0.3333, 0.2669], ["H", 0.6667, 0.6667, 0.2669], ["H", 0.8333, 0.0, 0.2669], ["H", 0.6667, 0.1667, 0.2669], ["H", 0.8333, 0.5, 0.2669], ["H", 0.0, 0.8333, 0.2669], ["H", 0.0, 0.3333, 0.2669], ["O", 0.3763, 0.0986, 0.8974], ["Hf", 0.7118, 0.5075, 0.7545], ["O", 0.3086, 0.5304, 0.7205], ["O", 0.2003, 0.7784, 0.8993], ["Hf", 0.4871, 0.627, 0.7467], ["N", 0.919, 0.2248, 0.9019], ["O", 0.6769, 0.3249, 0.9623], ["O", 0.3938, 0.67, 0.8313], ["O", 0.5428, 0.8352, 0.7658], ["O", 0.3767, 0.9211, 0.8449], ["O", 0.8853, 0.9664, 0.9095], ["Hf", 0.8526, 0.3025, 0.7477], ["O", 0.9188, 0.973, 0.7238], ["N", 0.2037, 0.2892, 0.8997], ["Hf", 0.0058, 0.6833, 0.8709], ["Hf", 0.0909, 0.397, 0.8781], ["N", 0.8202, 0.6637, 0.6633], ["N", 0.1258, 0.5944, 0.8514], ["O", 0.3855, 0.8575, 0.7194], ["Hf", 0.8118, 0.8273, 0.6839], ["O", 0.4939, 0.5112, 0.6591], ["O", 0.5103, 0.2306, 0.8455], ["O", 0.058, 0.3274, 0.8335], ["Hf", 0.3829, 0.4796, 0.9295], ["O", 0.6377, 0.7816, 0.7174], ["O", 0.3141, 0.1692, 0.6618], ["Ca", 0.0792, 0.1701, 0.6888], ["Hf", 0.632, 0.2398, 0.808], ["O", 0.8636, 0.1848, 0.9614], ["N", 0.3343, 0.5037, 0.7825], ["Hf", 0.3882, 0.2256, 0.7638], ["O", 0.0482, 0.4528, 0.7721], ["Hf", 0.8822, 0.815, 0.8244], ["Hf", 0.053, 0.0147, 0.7616], ["O", 0.5128, 0.4456, 0.7364], ["Hf", 0.1579, 0.6558, 0.937], ["O", 0.1542, 0.8043, 0.9628], ["O", 0.537, 0.3733, 0.7924], ["Hf", 0.0965, 0.7381, 0.7509], ["Hf", 0.1887, 0.5657, 0.8081], ["N", 0.3421, 0.6666, 0.958], ["Hf", 0.5055, 0.0167, 0.7473], ["O", 0.993, 0.4922, 0.9635], ["Hf", 0.0384, 0.1631, 0.9319], ["O", 0.7876, 0.408, 0.7813], ["O", 0.274, 0.5701, 0.9018], ["Hf", 0.1675, 0.518, 0.6839], ["N", 0.5197, 0.0189, 0.6634], ["O", 0.0051, 0.187, 0.7709], ["O", 0.499, 0.5054, 0.9654], ["Ca", 0.4978, 0.356, 0.6876], ["O", 0.8524, 0.9431, 0.7889], ["O", 0.0925, 0.6247, 0.7143], ["O", 0.8931, 0.0064, 0.8445], ["Hf", 0.2306, 0.927, 0.8124], ["Hf", 0.4813, 0.1694, 0.9384], ["Hf", 0.5376, 0.0945, 0.8724], ["O", 0.6544, 0.6479, 0.7773], ["N", 0.5549, 0.9162, 0.8918], ["Hf", 0.7078, 0.1956, 0.6814], ["N", 0.5043, 0.0016, 0.9588], ["N", 0.4466, 0.0783, 0.7878], ["O", 0.8852, 0.6731, 0.7345], ["Hf", 0.3612, 0.2663, 0.8764], ["N", 0.7168, 0.1328, 0.8427], ["O", 0.1689, 0.9371, 0.7377], ["Hf", 0.7498, 0.9618, 0.7493], ["N", 0.0739, 0.8676, 0.8465], ["Hf", 0.5251, 0.8408, 0.9371], ["O", 0.9883, 0.993, 0.9626], ["Hf", 0.5011, 0.833, 0.683], ["O", 0.0119, 0.8262, 0.7864], ["N", 0.3325, 0.6785, 0.6605], ["N", 0.7312, 0.1301, 0.7811], ["Hf", 0.8938, 0.1484, 0.8128], ["Ca", 0.2897, 0.9784, 0.6893], ["O", 0.1727, 0.3388, 0.9611], ["O", 0.6657, 0.7318, 0.8407], ["O", 0.5045, 0.3918, 0.9078], ["Hf", 0.7828, 0.0302, 0.8791], ["O", 0.1385, 0.8122, 0.6599], ["Hf", 0.5032, 0.5577, 0.8143], ["O", 0.0209, 0.3287, 0.717], ["Hf", 0.8399, 0.3281, 0.9319], ["O", 0.6664, 0.338, 0.6586], ["N", 0.7028, 0.0916, 0.7225], ["O", 0.2162, 0.2131, 0.7382], ["Hf", 0.9018, 0.5643, 0.6898], ["O", 0.1688, 0.3565, 0.6586], ["O", 0.8461, 0.6722, 0.9017], ["N", 0.3331, 0.1817, 0.9611], ["Hf", 0.7983, 0.7779, 0.9337], ["O", 0.2151, 0.1051, 0.7937], ["N", 0.6718, 0.8467, 0.6589], ["Hf", 0.3323, 0.7393, 0.8706], ["O", 0.4588, 0.1601, 0.7277], ["O", 0.8182, 0.612, 0.8448], ["Ca", 0.5416, 0.8989, 0.8133], ["O", 0.6809, 0.8443, 0.9643], ["O", 0.98, 0.9824, 0.6592], ["Hf", 0.6431, 0.5856, 0.8775], ["O", 0.8301, 0.6667, 0.9651], ["N", 0.2206, 0.7536, 0.7889], ["O", 0.9905, 0.5, 0.906], ["N", 0.7623, 0.3884, 0.7184], ["O", 0.6637, 0.239, 0.9058], ["N", 0.589, 0.6767, 0.9133], ["Hf", 0.1708, 0.3744, 0.751], ["N", 0.456, 0.4515, 0.8528], ["O", 0.8482, 0.1696, 0.6581], ["N", 0.9866, 0.4848, 0.6604]]}, "structure_after_r2scan": {"lattice_angstrom": [[9.228, 5.328, 0.0], [-9.228, 5.328, 0.0], [0.0, 0.0, 44.108]], "sites_fractional": [["Si", 0.9967, 0.4976, 0.621], ["Si", 0.1581, 0.8271, 0.6232], ["Si", 0.9954, 0.9962, 0.6206], ["Si", 0.1673, 0.3386, 0.6204], ["Si", 0.3318, 0.6691, 0.6209], ["Si", 0.328, 0.1667, 0.6239], ["Si", 0.4972, 0.5034, 0.6225], ["Si", 0.6661, 0.8341, 0.6199], ["Si", 0.5019, 0.0036, 0.6229], ["Si", 0.6646, 0.3352, 0.6202], ["Si", 0.8283, 0.6654, 0.6226], ["Si", 0.8371, 0.1671, 0.6196], ["C", 0.1634, 0.6656, 0.6071], ["C", 0.3304, 0.9994, 0.6098], ["C", 0.1635, 0.1669, 0.6084], ["C", 0.3326, 0.5027, 0.6066], ["C", 0.4992, 0.8365, 0.6071], ["C", 0.4957, 0.3325, 0.6082], ["C", 0.6648, 0.6664, 0.6069], ["C", 0.8331, 0.0003, 0.606], ["C", 0.6677, 0.1685, 0.6073], ["C", 0.8312, 0.501, 0.6073], ["C", 0.9961, 0.8312, 0.6073], ["C", 0.9999, 0.334, 0.6061], ["Si", 0.1659, 0.6664, 0.5645], ["Si", 0.3328, 0.9997, 0.5655], ["Si", 0.1663, 0.1666, 0.5647], ["Si", 0.3334, 0.5007, 0.5642], ["Si", 0.4995, 0.8339, 0.5643], ["Si", 0.4988, 0.3329, 0.5649], ["Si", 0.6665, 0.6662, 0.5644], ["Si", 0.8335, 0.9999, 0.5637], ["Si", 0.6665, 0.1666, 0.5643], ["Si", 0.8331, 0.5007, 0.5643], ["Si", 0.999, 0.8324, 0.5645], ["Si", 0.0003, 0.3337, 0.5638], ["C", 0.1667, 0.5, 0.5501], ["C", 0.3333, 0.8333, 0.5501], ["C", 0.1667, 1.0, 0.5501], ["C", 0.3333, 0.3333, 0.5501], ["C", 0.5, 0.6667, 0.5501], ["C", 0.5, 0.1667, 0.5501], ["C", 0.6667, 0.5, 0.5501], ["C", 0.8333, 0.8333, 0.5501], ["C", 0.6667, 1.0, 0.5501], ["C", 0.8333, 0.3333, 0.5501], ["C", 0.0, 0.6667, 0.5501], ["C", 0.0, 0.1667, 0.5501], ["Si", 0.1667, 0.5, 0.5071], ["Si", 0.3333, 0.8333, 0.5071], ["Si", 0.1667, 1.0, 0.5071], ["Si", 0.3333, 0.3333, 0.5071], ["Si", 0.5, 0.6667, 0.5071], ["Si", 0.5, 0.1667, 0.5071], ["Si", 0.6667, 0.5, 0.5071], ["Si", 0.8333, 0.8333, 0.5071], ["Si", 0.6667, 1.0, 0.5071], ["Si", 0.8333, 0.3333, 0.5071], ["Si", 0.0, 0.6667, 0.5071], ["Si", 0.0, 0.1667, 0.5071], ["C", 0.1667, 0.6667, 0.4928], ["C", 0.3333, 0.0, 0.4928], ["C", 0.1667, 0.1667, 0.4928], ["C", 0.3333, 0.5, 0.4928], ["C", 0.5, 0.8333, 0.4928], ["C", 0.5, 0.3333, 0.4928], ["C", 0.6667, 0.6667, 0.4928], ["C", 0.8333, 0.0, 0.4928], ["C", 0.6667, 0.1667, 0.4928], ["C", 0.8333, 0.5, 0.4928], ["C", 0.0, 0.8333, 0.4928], ["C", 0.0, 0.3333, 0.4928], ["Si", 0.1667, 0.6667, 0.45], ["Si", 0.3333, 0.0, 0.45], ["Si", 0.1667, 0.1667, 0.45], ["Si", 0.3333, 0.5, 0.45], ["Si", 0.5, 0.8333, 0.45], ["Si", 0.5, 0.3333, 0.45], ["Si", 0.6667, 0.6667, 0.45], ["Si", 0.8333, 0.0, 0.45], ["Si", 0.6667, 0.1667, 0.45], ["Si", 0.8333, 0.5, 0.45], ["Si", 0.0, 0.8333, 0.45], ["Si", 0.0, 0.3333, 0.45], ["C", 1.0, 0.5, 0.4359], ["C", 0.1667, 0.8333, 0.4359], ["C", 0.0, 0.0, 0.4359], ["C", 0.1667, 0.3333, 0.4359], ["C", 0.3333, 0.6667, 0.4359], ["C", 0.3333, 0.1667, 0.4359], ["C", 0.5, 0.5, 0.4359], ["C", 0.6667, 0.8333, 0.4359], ["C", 0.5, 1.0, 0.4359], ["C", 0.6667, 0.3333, 0.4359], ["C", 0.8333, 0.6667, 0.4359], ["C", 0.8333, 0.1667, 0.4359], ["Si", 1.0, 0.5, 0.393], ["Si", 0.1667, 0.8333, 0.393], ["Si", 0.0, 0.0, 0.393], ["Si", 0.1667, 0.3333, 0.393], ["Si", 0.3333, 0.6667, 0.393], ["Si", 0.3333, 0.1667, 0.393], ["Si", 0.5, 0.5, 0.393], ["Si", 0.6667, 0.8333, 0.393], ["Si", 0.5, 1.0, 0.393], ["Si", 0.6667, 0.3333, 0.393], ["Si", 0.8333, 0.6667, 0.393], ["Si", 0.8333, 0.1667, 0.393], ["C", 0.1667, 0.6667, 0.3787], ["C", 0.3333, 0.0, 0.3787], ["C", 0.1667, 0.1667, 0.3787], ["C", 0.3333, 0.5, 0.3787], ["C", 0.5, 0.8333, 0.3787], ["C", 0.5, 0.3333, 0.3787], ["C", 0.6667, 0.6667, 0.3787], ["C", 0.8333, 0.0, 0.3787], ["C", 0.6667, 0.1667, 0.3787], ["C", 0.8333, 0.5, 0.3787], ["C", 0.0, 0.8333, 0.3787], ["C", 0.0, 0.3333, 0.3787], ["H", 0.1667, 0.6667, 0.3544], ["H", 0.3333, 0.0, 0.3544], ["H", 0.1667, 0.1667, 0.3544], ["H", 0.3333, 0.5, 0.3544], ["H", 0.5, 0.8333, 0.3544], ["H", 0.5, 0.3333, 0.3544], ["H", 0.6667, 0.6667, 0.3544], ["H", 0.8333, 0.0, 0.3544], ["H", 0.6667, 0.1667, 0.3544], ["H", 0.8333, 0.5, 0.3544], ["H", 0.0, 0.8333, 0.3544], ["H", 0.0, 0.3333, 0.3544], ["Si", 0.9996, 0.4977, 0.0013], ["Si", 0.1667, 0.8303, 0.9993], ["Si", 0.0009, 0.9971, 1.0], ["Si", 0.17, 0.3341, 0.9993], ["Si", 0.3364, 0.6648, 0.9984], ["Si", 0.3318, 0.168, 0.9981], ["Si", 0.5026, 0.4993, 0.0016], ["Si", 0.6706, 0.8343, 0.0021], ["Si", 0.5003, 0.9995, 0.998], ["Si", 0.6688, 0.3322, 0.0001], ["Si", 0.8345, 0.6652, 0.0014], ["Si", 0.8387, 0.1674, 0.9995], ["C", 0.1689, 0.6644, 0.0136], ["C", 0.3333, 0.9991, 0.0129], ["C", 0.1654, 0.1662, 0.0137], ["C", 0.3343, 0.4993, 0.0141], ["C", 0.5011, 0.8328, 0.0133], ["C", 0.5026, 0.3323, 0.0143], ["C", 0.6687, 0.6672, 0.0152], ["C", 0.8363, 0.0012, 0.0143], ["C", 0.6695, 0.1651, 0.0132], ["C", 0.834, 0.4982, 0.0146], ["C", 0.0022, 0.8325, 0.0143], ["C", 0.0029, 0.3331, 0.014], ["Si", 0.1675, 0.6662, 0.0568], ["Si", 0.3333, 0.9999, 0.0562], ["Si", 0.1664, 0.1665, 0.0567], ["Si", 0.3328, 0.4998, 0.057], ["Si", 0.4995, 0.8331, 0.0567], ["Si", 0.5004, 0.3326, 0.0569], ["Si", 0.6669, 0.6667, 0.0576], ["Si", 0.8341, 0.0008, 0.0572], ["Si", 0.6669, 0.166, 0.0566], ["Si", 0.833, 0.4994, 0.0573], ["Si", 0.0009, 0.8337, 0.0571], ["Si", 0.0006, 0.333, 0.0571], ["C", 0.1667, 0.5, 0.0712], ["C", 0.3333, 0.8333, 0.0712], ["C", 0.1667, 1.0, 0.0712], ["C", 0.3333, 0.3333, 0.0712], ["C", 0.5, 0.6667, 0.0712], ["C", 0.5, 0.1667, 0.0712], ["C", 0.6667, 0.5, 0.0712], ["C", 0.8333, 0.8333, 0.0712], ["C", 0.6667, 1.0, 0.0712], ["C", 0.8333, 0.3333, 0.0712], ["C", 0.0, 0.6667, 0.0712], ["C", 0.0, 0.1667, 0.0712], ["Si", 0.1667, 0.5, 0.1142], ["Si", 0.3333, 0.8333, 0.1142], ["Si", 0.1667, 1.0, 0.1142], ["Si", 0.3333, 0.3333, 0.1142], ["Si", 0.5, 0.6667, 0.1142], ["Si", 0.5, 0.1667, 0.1142], ["Si", 0.6667, 0.5, 0.1142], ["Si", 0.8333, 0.8333, 0.1142], ["Si", 0.6667, 1.0, 0.1142], ["Si", 0.8333, 0.3333, 0.1142], ["Si", 0.0, 0.6667, 0.1142], ["Si", 0.0, 0.1667, 0.1142], ["C", 0.1667, 0.6667, 0.1285], ["C", 0.3333, 0.0, 0.1285], ["C", 0.1667, 0.1667, 0.1285], ["C", 0.3333, 0.5, 0.1285], ["C", 0.5, 0.8333, 0.1285], ["C", 0.5, 0.3333, 0.1285], ["C", 0.6667, 0.6667, 0.1285], ["C", 0.8333, 0.0, 0.1285], ["C", 0.6667, 0.1667, 0.1285], ["C", 0.8333, 0.5, 0.1285], ["C", 0.0, 0.8333, 0.1285], ["C", 0.0, 0.3333, 0.1285], ["Si", 0.1667, 0.6667, 0.1713], ["Si", 0.3333, 0.0, 0.1713], ["Si", 0.1667, 0.1667, 0.1713], ["Si", 0.3333, 0.5, 0.1713], ["Si", 0.5, 0.8333, 0.1713], ["Si", 0.5, 0.3333, 0.1713], ["Si", 0.6667, 0.6667, 0.1713], ["Si", 0.8333, 0.0, 0.1713], ["Si", 0.6667, 0.1667, 0.1713], ["Si", 0.8333, 0.5, 0.1713], ["Si", 0.0, 0.8333, 0.1713], ["Si", 0.0, 0.3333, 0.1713], ["C", 1.0, 0.5, 0.1854], ["C", 0.1667, 0.8333, 0.1854], ["C", 0.0, 0.0, 0.1854], ["C", 0.1667, 0.3333, 0.1854], ["C", 0.3333, 0.6667, 0.1854], ["C", 0.3333, 0.1667, 0.1854], ["C", 0.5, 0.5, 0.1854], ["C", 0.6667, 0.8333, 0.1854], ["C", 0.5, 1.0, 0.1854], ["C", 0.6667, 0.3333, 0.1854], ["C", 0.8333, 0.6667, 0.1854], ["C", 0.8333, 0.1667, 0.1854], ["Si", 1.0, 0.5, 0.2283], ["Si", 0.1667, 0.8333, 0.2283], ["Si", 0.0, 0.0, 0.2283], ["Si", 0.1667, 0.3333, 0.2283], ["Si", 0.3333, 0.6667, 0.2283], ["Si", 0.3333, 0.1667, 0.2283], ["Si", 0.5, 0.5, 0.2283], ["Si", 0.6667, 0.8333, 0.2283], ["Si", 0.5, 1.0, 0.2283], ["Si", 0.6667, 0.3333, 0.2283], ["Si", 0.8333, 0.6667, 0.2283], ["Si", 0.8333, 0.1667, 0.2283], ["C", 0.1667, 0.6667, 0.2426], ["C", 0.3333, 0.0, 0.2426], ["C", 0.1667, 0.1667, 0.2426], ["C", 0.3333, 0.5, 0.2426], ["C", 0.5, 0.8333, 0.2426], ["C", 0.5, 0.3333, 0.2426], ["C", 0.6667, 0.6667, 0.2426], ["C", 0.8333, 0.0, 0.2426], ["C", 0.6667, 0.1667, 0.2426], ["C", 0.8333, 0.5, 0.2426], ["C", 0.0, 0.8333, 0.2426], ["C", 0.0, 0.3333, 0.2426], ["H", 0.1667, 0.6667, 0.2669], ["H", 0.3333, 0.0, 0.2669], ["H", 0.1667, 0.1667, 0.2669], ["H", 0.3333, 0.5, 0.2669], ["H", 0.5, 0.8333, 0.2669], ["H", 0.5, 0.3333, 0.2669], ["H", 0.6667, 0.6667, 0.2669], ["H", 0.8333, 0.0, 0.2669], ["H", 0.6667, 0.1667, 0.2669], ["H", 0.8333, 0.5, 0.2669], ["H", 0.0, 0.8333, 0.2669], ["H", 0.0, 0.3333, 0.2669], ["O", 0.3772, 0.0975, 0.8975], ["Hf", 0.7216, 0.5068, 0.7545], ["O", 0.3187, 0.5306, 0.72], ["O", 0.2007, 0.7742, 0.899], ["Hf", 0.4958, 0.6254, 0.7466], ["N", 0.918, 0.2203, 0.9016], ["O", 0.6758, 0.3222, 0.9621], ["O", 0.3969, 0.6676, 0.8312], ["O", 0.5512, 0.8342, 0.7653], ["O", 0.3778, 0.9167, 0.8449], ["O", 0.8904, 0.9649, 0.9089], ["Hf", 0.8611, 0.3026, 0.7474], ["O", 0.9277, 0.9735, 0.7234], ["N", 0.2019, 0.2866, 0.8996], ["Hf", 0.0068, 0.6801, 0.8705], ["Hf", 0.09, 0.3924, 0.878], ["N", 0.8232, 0.6644, 0.6627], ["N", 0.1281, 0.5915, 0.8507], ["O", 0.3921, 0.8552, 0.7194], ["Hf", 0.8159, 0.8279, 0.6836], ["O", 0.4927, 0.5063, 0.6586], ["O", 0.5052, 0.2202, 0.8447], ["O", 0.058, 0.3219, 0.8335], ["Hf", 0.3778, 0.474, 0.9304], ["O", 0.645, 0.7802, 0.7171], ["O", 0.3155, 0.1673, 0.6616], ["Ca", 0.1007, 0.1691, 0.6882], ["Hf", 0.6382, 0.2373, 0.8085], ["O", 0.8636, 0.1819, 0.9612], ["N", 0.3423, 0.5034, 0.7819], ["Hf", 0.3962, 0.2247, 0.7639], ["O", 0.0597, 0.4604, 0.7707], ["Hf", 0.8849, 0.8103, 0.8236], ["Hf", 0.0608, 0.0138, 0.7611], ["O", 0.5253, 0.4484, 0.7357], ["Hf", 0.1555, 0.6531, 0.9371], ["O", 0.1553, 0.8041, 0.9624], ["O", 0.5472, 0.3723, 0.7917], ["Hf", 0.1054, 0.7366, 0.7506], ["Hf", 0.1956, 0.5683, 0.8076], ["N", 0.3401, 0.6627, 0.9576], ["Hf", 0.5121, 0.015, 0.7471], ["O", 0.9925, 0.4898, 0.9632], ["Hf", 0.0366, 0.159, 0.9323], ["O", 0.7945, 0.4035, 0.7809], ["O", 0.2755, 0.5668, 0.9017], ["Hf", 0.1711, 0.5142, 0.6838], ["N", 0.5228, 0.0156, 0.6631], ["O", 0.0114, 0.1892, 0.7705], ["O", 0.5003, 0.5043, 0.9651], ["Ca", 0.504, 0.3566, 0.6874], ["O", 0.8636, 0.9447, 0.7881], ["O", 0.1024, 0.6286, 0.7133], ["O", 0.8923, 0.9994, 0.8442], ["Hf", 0.2368, 0.9273, 0.8125], ["Hf", 0.4811, 0.1671, 0.9387], ["Hf", 0.5372, 0.0914, 0.8727], ["O", 0.6643, 0.648, 0.7778], ["N", 0.5533, 0.9111, 0.8916], ["Hf", 0.7106, 0.1943, 0.6813], ["N", 0.505, 0.0003, 0.9584], ["N", 0.4541, 0.0781, 0.7874], ["O", 0.8937, 0.6734, 0.7344], ["Hf", 0.3602, 0.2631, 0.8766], ["N", 0.7166, 0.1263, 0.8427], ["O", 0.1762, 0.9354, 0.7371], ["Hf", 0.7572, 0.96, 0.7488], ["N", 0.0753, 0.8642, 0.8458], ["Hf", 0.5245, 0.8371, 0.9373], ["O", 0.9866, 0.9884, 0.9624], ["Hf", 0.5039, 0.8284, 0.6825], ["O", 0.0204, 0.8254, 0.7861], ["N", 0.3338, 0.6774, 0.6601], ["N", 0.7365, 0.1285, 0.7805], ["Hf", 0.8971, 0.1435, 0.8126], ["Ca", 0.297, 0.9746, 0.6887], ["O", 0.1732, 0.3383, 0.9608], ["O", 0.6685, 0.7274, 0.8411], ["O", 0.5019, 0.3915, 0.9076], ["Hf", 0.7827, 0.0236, 0.879], ["O", 0.1383, 0.8126, 0.6596], ["Hf", 0.5091, 0.5566, 0.8146], ["O", 0.0306, 0.3286, 0.7163], ["Hf", 0.8395, 0.3252, 0.9318], ["O", 0.6676, 0.3344, 0.6582], ["N", 0.7093, 0.0888, 0.7219], ["O", 0.225, 0.2132, 0.738], ["Hf", 0.9114, 0.5698, 0.6891], ["O", 0.1684, 0.3537, 0.658], ["O", 0.8479, 0.6729, 0.9013], ["N", 0.3317, 0.181, 0.9603], ["Hf", 0.8009, 0.778, 0.9342], ["O", 0.2219, 0.1044, 0.7932], ["N", 0.6741, 0.8424, 0.6585], ["Hf", 0.3333, 0.7348, 0.8707], ["O", 0.4669, 0.1589, 0.7275], ["O", 0.8225, 0.6076, 0.844], ["Ca", 0.5412, 0.8957, 0.813], ["O", 0.6801, 0.8414, 0.9641], ["O", 0.9804, 0.9834, 0.6585], ["Hf", 0.6438, 0.5829, 0.8783], ["O", 0.8301, 0.6635, 0.9649], ["N", 0.2338, 0.7581, 0.7886], ["O", 0.9892, 0.4953, 0.9055], ["N", 0.7724, 0.3889, 0.7181], ["O", 0.6642, 0.238, 0.9054], ["N", 0.592, 0.6786, 0.9131], ["Hf", 0.1782, 0.3748, 0.7508], ["N", 0.4598, 0.4455, 0.8522], ["O", 0.847, 0.1693, 0.6572], ["N", 0.9921, 0.4863, 0.66]]}, "definitions": "The barrier for holes is the channel's valence edge less the insulator's, and that for electrons is the insulator's conduction edge less the channel's. By our own rule, the glass's valence edge passes over one filled level for every 20 anions, which in oxides usually puts it 0.2 to 0.7 eV under the highest, and with nitrogen can put it further. Its conduction edge passes over up to as many empty levels that are spread over fewer than ten atoms.", "run_times": ["r²SCAN and HSE06 on the channel's crystal (8 atoms): 8 s on 16 vCPUs (Intel Xeon).", "melt, quench and vibrations of the glass with PET-MAD, 6 runs (106 atoms): 1,620 to 2,416 s each on 4 vCPUs (AMD EPYC).", "r²SCAN relaxation of the glass in the DFT code, 6 runs (106 atoms): 438 to 1,194 s each on 16 vCPUs (Intel Xeon).", "levels of the glass in the DFT code, once with HSE06 and twice with dielectric-dependent PBE0, 6 runs (106 atoms): 785 to 1,498 s each on 16 vCPUs (Intel Xeon).", "melt and quench of the insulator on the channel with PET-MAD, 10 runs (279 atoms): 1,269 to 1,679 s each on 16 vCPUs (AMD EPYC, Intel Xeon).", "r²SCAN relaxation of the stack in the DFT code, 10 runs (375 atoms): 412 to 892 s each on 16 vCPUs (Intel Xeon)."]}